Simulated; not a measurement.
{"series": "Nb_W in monolayer WSe₂", "what_changes": "the biaxial strain", "about": "These values are gathered from the members' own records, and the series may have further members that aren't given here. A pair of members is compared in the methods that have both. The methods disagree on it if two put it in opposite orders, each by more than any stated margin, and it's otherwise too close to tell if one is within that margin. Signs are counted likewise. A percentage is null where the mean size is within the margin. Agreement between methods doesn't show that they're right.", "quantities": [{"quantity": "the neutral defect's formation energy, with every element from its own phase, in eV", "methods_and_checks": ["Plane-wave DFT, of single defects or pairs in free-standing monolayers, in cells of 72 to 252 sites at Γ, with no spin–orbit coupling. Each charge's lowest shape and spin was searched for, and charged cells are corrected to a lone defect. HSE06, r²SCAN+rVV10 and rev-vdW-DF2 are relaxed on their own lattices. The screened hybrid, whose exact exchange follows the sheet's screening, is a single point on HSE06's structure. X_Y is X on a site of Y, v a vacancy, ad an adatom and i an interstitial. The levels missed their lab check, by about 15% of the gap against 12 that were measured on substrates, and ordered those no better than chance. HSE06's type of doping was right in 24 of 26 cases. No formation energy was checked against a measurement."], "members": [{"member": "-2%", "note": "The defect overlaps its images, so this value depends on the cell's size. In r²SCAN+rVV10 it moves by +0.15 eV from Γ to the zone's boundary. In r²SCAN+rVV10 and rev-vdW-DF2 a carrier spreads over the cell, unlike in HSE06.", "HSE06": -0.73, "r²SCAN+rVV10": -0.82, "rev-vdW-DF2": -0.69}, {"member": "0%", "note": "The defect overlaps its images, so this value depends on the cell's size. In r²SCAN+rVV10 it moves by +0.15 eV from Γ to the zone's boundary. In r²SCAN+rVV10 and rev-vdW-DF2 a carrier spreads over the cell, unlike in HSE06.", "HSE06": -0.88, "r²SCAN+rVV10": -0.96, "rev-vdW-DF2": -0.81}, {"member": "+2%", "note": "In rev-vdW-DF2 a carrier spreads over the cell, unlike in HSE06.", "HSE06": -1.04, "r²SCAN+rVV10": -1.11, "rev-vdW-DF2": -0.91}, {"member": "+4%", "HSE06": -1.26, "r²SCAN+rVV10": -1.37, "rev-vdW-DF2": -1.11}], "agreement": {"margin": 0.1, "all methods": {"on_each_member's_sign": {"agree": 4, "disagree": 0}, "on_each_pair's_order": {"agree": 5, "disagree": 0, "too_close_to_tell": 1}}, "r²SCAN+rVV10 against HSE06": {"on_each_member's_sign": {"agree": 4, "disagree": 0}, "on_each_pair's_order": {"agree": 6, "disagree": 0}, "mean_difference": -0.0875, "mean_absolute_difference_as_percent_of_the_mean_size": 9.0, "mean_absolute_difference_in_changes_between_members_as_percent_of_their_mean_size": 7.4}, "rev-vdW-DF2 against HSE06": {"on_each_member's_sign": {"agree": 4, "disagree": 0}, "on_each_pair's_order": {"agree": 5, "disagree": 0, "too_close_to_tell": 1}, "mean_difference": 0.0975, "mean_absolute_difference_as_percent_of_the_mean_size": 10.0, "mean_absolute_difference_in_changes_between_members_as_percent_of_their_mean_size": 22.3}}}, {"quantity": "the (+1/0) level, in eV above the middle of each method's own gap", "methods_and_checks": ["Plane-wave DFT, of single defects or pairs in free-standing monolayers, in cells of 72 to 252 sites at Γ, with no spin–orbit coupling. Each charge's lowest shape and spin was searched for, and charged cells are corrected to a lone defect. HSE06, r²SCAN+rVV10 and rev-vdW-DF2 are relaxed on their own lattices. The screened hybrid, whose exact exchange follows the sheet's screening, is a single point on HSE06's structure. X_Y is X on a site of Y, v a vacancy, ad an adatom and i an interstitial. The levels missed their lab check, by about 15% of the gap against 12 that were measured on substrates, and ordered those no better than chance. HSE06's type of doping was right in 24 of 26 cases. No formation energy was checked against a measurement."], "members": [{"member": "-2%", "note": "No such level was found in or near the gap."}, {"member": "0%", "note": "HSE06's gap is 2.08 eV. The defect overlaps its images, so this value depends on the cell's size.", "HSE06": -1.25}, {"member": "+2%", "note": "HSE06's gap is 1.79 eV. The defect overlaps its images, so this value depends on the cell's size. In r²SCAN+rVV10 it moves by -0.19 eV from Γ to the zone's boundary. At the charge +1, r²SCAN+rVV10 has another shape or spin than HSE06, and rev-vdW-DF2 starts from that.", "HSE06": -1.12, "screened hybrid": -1.07, "r²SCAN+rVV10": -0.98}, {"member": "+4%", "note": "HSE06's gap is 1.49 eV. At the charge +1, r²SCAN+rVV10 has another shape or spin than HSE06, and rev-vdW-DF2 starts from that.", "HSE06": -0.98, "screened hybrid": -0.95, "r²SCAN+rVV10": -0.82, "rev-vdW-DF2": -0.81}], "agreement": {"margin": 0.1, "all methods": {"on_each_member's_sign": {"agree": 2, "disagree": 0}, "on_each_pair's_order": {"agree": 1, "disagree": 0}}, "screened hybrid against HSE06": {"on_each_member's_sign": {"agree": 2, "disagree": 0}, "on_each_pair's_order": {"agree": 1, "disagree": 0}, "mean_difference": 0.04, "mean_absolute_difference_as_percent_of_the_mean_size": 3.8, "mean_absolute_difference_in_changes_between_members_as_percent_of_their_mean_size": 14.3}, "r²SCAN+rVV10 against HSE06": {"on_each_member's_sign": {"agree": 2, "disagree": 0}, "on_each_pair's_order": {"agree": 1, "disagree": 0}, "mean_difference": 0.15, "mean_absolute_difference_as_percent_of_the_mean_size": 14.3, "mean_absolute_difference_in_changes_between_members_as_percent_of_their_mean_size": 14.3}}}, {"quantity": "the (0/-1) level, in eV above the middle of each method's own gap", "methods_and_checks": ["Plane-wave DFT, of single defects or pairs in free-standing monolayers, in cells of 72 to 252 sites at Γ, with no spin–orbit coupling. Each charge's lowest shape and spin was searched for, and charged cells are corrected to a lone defect. HSE06, r²SCAN+rVV10 and rev-vdW-DF2 are relaxed on their own lattices. The screened hybrid, whose exact exchange follows the sheet's screening, is a single point on HSE06's structure. X_Y is X on a site of Y, v a vacancy, ad an adatom and i an interstitial. The levels missed their lab check, by about 15% of the gap against 12 that were measured on substrates, and ordered those no better than chance. HSE06's type of doping was right in 24 of 26 cases. No formation energy was checked against a measurement."], "members": [{"member": "-2%", "note": "HSE06's gap is 2.15 eV. The defect overlaps its images, so this value depends on the cell's size. In r²SCAN+rVV10 it moves by -0.15 eV from Γ to the zone's boundary. In r²SCAN+rVV10, rev-vdW-DF2 and r²SCAN+rVV10 with spin–orbit coupling a carrier spreads over the cell, unlike in HSE06.", "HSE06": -0.56, "screened hybrid": -0.52, "r²SCAN+rVV10": -0.43, "rev-vdW-DF2": -0.34}, {"member": "0%", "note": "HSE06's gap is 2.08 eV. The defect overlaps its images, so this value depends on the cell's size. In r²SCAN+rVV10 it moves by -0.15 eV from Γ to the zone's boundary. In r²SCAN+rVV10, rev-vdW-DF2 and r²SCAN+rVV10 with spin–orbit coupling a carrier spreads over the cell, unlike in HSE06.", "HSE06": -0.53, "screened hybrid": -0.48, "r²SCAN+rVV10": -0.41, "rev-vdW-DF2": -0.37}, {"member": "+2%", "note": "HSE06's gap is 1.79 eV. In rev-vdW-DF2 and r²SCAN+rVV10 with spin–orbit coupling a carrier spreads over the cell, unlike in HSE06.", "HSE06": -0.37, "screened hybrid": -0.33, "r²SCAN+rVV10": -0.27, "rev-vdW-DF2": -0.26}, {"member": "+4%", "note": "HSE06's gap is 1.49 eV. In r²SCAN+rVV10 with spin–orbit coupling a carrier spreads over the cell, unlike in HSE06.", "HSE06": -0.19, "screened hybrid": -0.15, "r²SCAN+rVV10": -0.1, "rev-vdW-DF2": -0.11}], "agreement": {"margin": 0.1, "all methods": {"on_each_member's_sign": {"agree": 3, "disagree": 0, "too_close_to_tell": 1}, "on_each_pair's_order": {"agree": 4, "disagree": 0, "too_close_to_tell": 2}}, "screened hybrid against HSE06": {"on_each_member's_sign": {"agree": 4, "disagree": 0}, "on_each_pair's_order": {"agree": 5, "disagree": 0, "too_close_to_tell": 1}, "mean_difference": 0.0425, "mean_absolute_difference_as_percent_of_the_mean_size": 10.3, "mean_absolute_difference_in_changes_between_members_as_percent_of_their_mean_size": 2.4}, "r²SCAN+rVV10 against HSE06": {"on_each_member's_sign": {"agree": 3, "disagree": 0, "too_close_to_tell": 1}, "on_each_pair's_order": {"agree": 5, "disagree": 0, "too_close_to_tell": 1}, "mean_difference": 0.11, "mean_absolute_difference_as_percent_of_the_mean_size": 26.7, "mean_absolute_difference_in_changes_between_members_as_percent_of_their_mean_size": 11.0}, "rev-vdW-DF2 against HSE06": {"on_each_member's_sign": {"agree": 4, "disagree": 0}, "on_each_pair's_order": {"agree": 4, "disagree": 0, "too_close_to_tell": 2}, "mean_difference": 0.143, "mean_absolute_difference_as_percent_of_the_mean_size": 34.5, "mean_absolute_difference_in_changes_between_members_as_percent_of_their_mean_size": 37.0}}}]}